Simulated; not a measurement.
{"formula": "Co2ZnAl3", "space_group": "P4/mmm", "property": "Bader charges", "method": {"name": "r²SCAN, with Bader's analysis of the density", "program": "our DFT code", "known_error": "In our tests on over 100 crystals, our DFT code's and VASP's mean charges of an element differed by 0.01 e in the median, and by about 0.3 e at most, in perchlorates, where our DFT code's match a calculation with all the electrons."}, "notes": ["Sites are numbered by element in the order of the structure's list, and are given only where an element's atoms differ by 0.05 e or more.", "A Bader charge is not an oxidation state: in a salt it's usually smaller, and in an alloy it also counts how the atoms share the space.", "Our own script averages the atoms' charges, and gives any maximum of the density on a bond between two like atoms of a non-metal or metalloid to those atoms.", "Electrons between the atoms, as in an electride, count as an atom's unless the density has a maximum there.", "The remaining notes are on the crystal's structure and ground state.", "r²SCAN puts the magnetic metals Cr, Fe and Co too low in energy beside many of their compounds, so one that has been made can seem unstable, most of all where that element is among its competing phases.", "r²SCAN can give a metal moments that are too large, or that the real one lacks, and can choose the wrong order."], "values": {"mean_charges_e": {"Co": -2.21, "Zn": -0.83, "Al": 1.75}, "charges_of_unlike_sites_e": {"Al1": 1.91, "Al2": 1.67}, "mean_basin_volumes_Å3": {"Co": 19.1, "Zn": 17.3, "Al": 6.5}}, "structure": {"cell": {"a": 2.915, "c": 8.833}, "sites": [["Co", "2g", 0, 0, 0.3369], ["Zn", "1a", 0, 0, 0], ["Al", "1d", 0.5, 0.5, 0.5], ["Al", "2h", 0.5, 0.5, 0.1936]], "relaxed_in": "r²SCAN", "starting_structure": "a calculated one from the Alexandria database"}, "ground_state": {"method": "r²SCAN", "program": "our DFT code", "energy_above_hull_meV_per_atom": 52, "magnetic_order": "antiferromagnetic"}, "run_times": {"this_property": ["Our DFT code, r²SCAN single point with Bader charges (12 atoms, 576 k-points, spin-polarised): 36 s on 16 vCPUs (Intel Xeon)."]}}